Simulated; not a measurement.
{"step": "Ta(NH2)(Cp)* → Ta(NH2)* + (Cp)*", "abbreviations": {"Cp": "cyclopentadienyl, C5H5"}, "face": "ε-TaN(10-11)", "about": "Part of a network of reactions for the thermal atomic layer deposition of TaN on itself. The slab was cut from the crystal at rev-vdW-DF2's lattice (a = 5.210, c = 2.913 Å), and is 9.2 Å thick, with its lowest 58% of atoms held and N outermost. In rev-vdW-DF2 it had the lowest surface energy of 12 endings with the film's own formula, of 4 low-index faces that aren't polar, each in its smallest cell. In rev-vdW-DF2's tests of this slab with Cl, CO and an adatom, a finer k-mesh than the energies' moved an energy of adsorption by up to 0.02 eV (0.7%), a wider cell (where the site was the same) by 0.006 eV (0.3%), and more held layers by 0.03 eV (1.1%), where the percentages are of those energies' mean size. Vibrations are taken on a rigid slab, so by the reduced mass the stretch of a bond to one of its N, other than H's, can be a quarter or more too low. The film is taken to be this form of the crystal, though it may grow in another, or be amorphous.", "method": "Plane-wave PAW DFT in our DFT code. rev-vdW-DF2 made the structures and vibrations, from starts that learned potentials proposed, and r²SCAN+rVV10, optB88-vdW and RPBE are single points on those structures. optB88-vdW is close kin to rev-vdW-DF2, so their agreement shows little, and RPBE has no dispersion, so it binds large fragments too weakly. A star marks what is adsorbed. Each fragment is alone in its cell on a clean face, where a film that grows is crowded and rough. Energies are electronic, with no zero-point energy unless they say so. The slab is Ta48N48, with its lowest 56 atoms held, in a cell of 1.12 nm² by 27.5 Å, with a dipole correction. Its k-mesh is 2×2 shifted for structures and 3×3 shifted for energies, which are extrapolated from a Gaussian smearing of 0.2 eV. Each energy had a search for lower electronic states. rev-vdW-DF2's also tested for a magnet, and the other methods have spin only where it found one. Wavenumbers are with the slab held still, so by the reduced mass the stretch of a bond to one of its atoms is too low, by up to about half where that atom is much the lighter. Reactants and products are each at their lowest found, and apart, from runs that aren't among those timed here. Atoms count as bonded within 1.22 times the sum of their covalent radii plus 0.1 Å, and hollows of different stacking aren't told apart.", "search": "The learned potential PET-MAD began 32 scans, and refined the lowest, which it also tried at 24 other places. Another learned potential climbed from 32 copies of the lowest tops. DFT tried 3 of the lowest paths, and a lower one may exist. Moves between sites and conformers are taken to be faster than the step. One calculator jumped between all these structures, which is the likely cause of any warning on its trajectory's energy.", "known_errors": ["Against 15 barriers of small molecules on Ru, Rh, Ir and NiAl, derived from measurements (three are those of functionals that match molecular beams, one of them RPBE), the mean absolute error was 0.41 eV (46% of the mean size) in rev-vdW-DF2, 0.50 (55%) in r²SCAN+rVV10, 0.35 (39%) in optB88-vdW and 0.16 (18%) in RPBE. On average rev-vdW-DF2 put the 7 from the gas 0.56 eV (77%) too low, the 5 splittings on the surface 0.29 eV (31%) too low and the 3 recombinations 0.28 eV (22%) too high. In rev-vdW-DF2, 29 differences between them of over 0.2 eV (0.87 on average) were 58% off, and 86% had the right sign. So rev-vdW-DF2 missed our pass mark (0.2 eV and 25%, with differences under 50% off and 85% right in sign). RPBE met it. Trends between faces are barely tested. No measured case had a halogen, a precursor or a large ligand, or was on Mo or a silicide.", "In all 26 whole reactions that were checked against tabulated enthalpies (of metal halides, carbonyls and RuO₄), all four methods put the way from the gaseous precursor to the film too far uphill, by a mean 1.6 to 1.9 eV a molecule (47% to 57% of the mean size). Their spread doesn't show this error, and how it's shared among the steps is unknown.", "A random 162 steps were searched again on PET-MAD alone, about three times as hard and from another seed. In rev-vdW-DF2 its top was over 0.1 eV lower (about 14% of a typical barrier) in 24, and that much higher in 11. Only 10 of the lower ones were converged saddles that lead to the products, and those were at most 0.5 eV lower.", "As a test of the program alone, VASP made r²SCAN+rVV10 single points on the same structures for 1099 steps of smaller fragments without spin. Its barriers differed from our DFT code's by a mean 0.004 eV (0.6% of their mean size), and by at most 0.03."], "outcome": "The top is a saddle that was converged on DFT's forces, with a negative curvature along its mode. DFT relaxations from its two sides gave the structures before and after it. Those could stop at 0.05 eV/Å, so either may be a shelf and no true minimum.", "top_above_the_reactants_eV": {"rev-vdW-DF2": 2.39, "r²SCAN+rVV10": 2.53, "optB88-vdW": 2.24, "RPBE": 2.25, "range": "0.29 eV, 12% of their mean size (0.29 eV without RPBE)"}, "reaction_energy_eV": {"rev-vdW-DF2": 0.72, "r²SCAN+rVV10": 0.68, "optB88-vdW": 0.73, "RPBE": 1.12, "range": "0.44 eV, 54% of their mean size (0.05 eV without RPBE)", "signs": "agree"}, "rates": {"about": "By transition-state theory, at kT/h over the highest in free energy of the top and the two sides, with no tunnelling, diffusion or count of equivalent paths. Where two fragments meet, a constant is per site, and is to be multiplied by both coverages. The adsorbate's atoms vibrate harmonically on a rigid slab, with imaginary modes and those under 50 cm⁻¹ raised to that, which understates the entropy of what is loosely bound.", "°C": [200, 300, 400], "forward": {"rev-vdW-DF2_zero_point_change_to_the_top_eV": -0.01, "rev-vdW-DF2_prefactor_over_the_top_at_300_°C_per_s": "1.0e+13", "log10_rate_constant_per_s": {"rev-vdW-DF2": [-12.4, -7.9, -4.8], "r²SCAN+rVV10": [-13.9, -9.1, -5.8], "optB88-vdW": [-10.7, -6.6, -3.6], "RPBE": [-10.9, -6.7, -3.7], "range": [3.2, 2.5, 2.2], "range_without_RPBE": [3.2, 2.5, 2.2]}}, "backward": {"rev-vdW-DF2_zero_point_change_to_the_top_eV": 0.02, "rev-vdW-DF2_prefactor_over_the_top_at_300_°C_per_s": "4.7e+13", "log10_rate_constant_per_s": {"rev-vdW-DF2": [-4.4, -1.2, 1.1], "r²SCAN+rVV10": [-6.3, -2.8, -0.3], "optB88-vdW": [-2.7, 0.2, 2.3], "RPBE": [1.4, 3.5, 5.1], "range": [7.7, 6.3, 5.4], "range_without_RPBE": [3.6, 3.0, 2.6]}}}, "in_rev-vdW-DF2": {"apart": {"Ta(NH2)(Cp)*": "Ta to 2 N and 4 Ta; C to 1 Ta; N to 2 Ta", "Ta(NH2)*": "Ta to 2 N and 4 Ta; N to 1 Ta", "(Cp)*": "C to 1 Ta (×2); C to 2 Ta; C to 3 Ta"}, "along_the_path": {"before": {"eV_against_the_top_on_the_structures_mesh": -1.5, "parting_Ta1–C10_Å": 2.35, "bonded": "Ta to 2 N and 4 Ta; C to 1 Ta; N to 1 Ta"}, "top": {"eV_against_the_top_on_the_structures_mesh": 0.0, "parting_Ta1–C10_Å": 3.13, "bonded": "Ta to 2 N and 5 Ta; C to 1 Ta; N to 1 Ta"}, "after": {"eV_against_the_top_on_the_structures_mesh": -0.87, "parting_Ta1–C10_Å": 3.59, "bonded": "Ta to 2 N and 4 Ta; C to 1 Ta (×5); N to 1 Ta"}}, "at_the_top": {"bonds_to_the_slab_Å": {"Ta1–N(s)": [1.97, 2.09], "Ta1–Ta(s)": [2.65, 2.85, 3.02, 3.61, 3.65], "C6–Ta(s)": [2.3], "N12–Ta(s)": [2.22]}, "own_bonds_Å": {"C2–C4": 1.4, "C4–C6": 1.45, "C6–C8": 1.44, "C2–C10": 1.42, "C8–C10": 1.4, "Ta1–N12": 2.21}, "bader_charge_e": 0.12, "bader_charges_e": {"Ta1": 1.22, "C2": -0.04, "C4": -0.17, "C6": -0.31, "C8": -0.07, "C10": -0.09, "N12": -1.31}, "work_function_eV": {"clean": 4.28, "with_it": 3.95}, "d_band_centre_of_the_bonded_atoms_when_clean_eV": 0.89, "largest_move_of_a_slab_atom_Å": 1.07, "wavenumbers_cm-1": "35 69 73 104 110 122 161 173 182 280 336 473 521 583 608 659 671 717 720 751 812 816 844 870 980 987 1035 1056 1102 1229 1305 1348 1397 1437 1488 3029 3058 3117 3129 3158 3335 3417", "structure_Å": "Ta1 0.00 0.00 0.87; C2 -3.41 0.93 2.47; H3 -3.88 -0.04 2.62; C4 -4.00 2.05 1.88; H5 -5.06 2.16 1.65; C6 -3.03 3.12 1.85; H7 -3.29 4.18 1.93; C8 -1.83 2.59 2.46; H9 -0.91 3.15 2.61; C10 -2.07 1.26 2.84; H11 -1.39 0.62 3.39; N12 1.99 0.56 1.66; H13 2.49 -0.10 2.26; H14 2.17 1.50 2.03; Ta(s) -1.44 0.49 -1.30; Ta(s) 0.48 3.12 -0.89; Ta(s) 0.62 -2.14 -0.90; N(s) 0.61 1.07 -0.82; Ta(s) -2.72 -2.01 -0.51; Ta(s) 2.68 0.44 -0.45; N(s) -1.81 -0.73 0.58; Ta(s) -2.65 3.09 -0.41"}}, "doubts": ["Some of these results are doubtful; see the notes after them."], "notes_on_the_results": {"doubts": ["On a rigid slab the saddle has no imaginary mode, so its lowest one is left out of the rates.", "The top moves an atom of the slab by 1.07 Å, so it doesn't simply lie on the face as that was cut."]}, "run_times": ["a search for a fragment's poses with the learned potential PET-MAD (110 atoms): 842 s on 16 vCPUs (AMD EPYC).", "a search for a step's saddles with the learned potential PET-MAD (110 atoms): 3,311 s on 16 vCPUs (Intel Xeon).", "rev-vdW-DF2 search for a saddle and its ends in our DFT code, with the learned potential PET-MAD choosing the steps, 2 runs (110 atoms): 1,943 to 2,391 s each on 16 vCPUs (AMD EPYC, Intel Xeon).", "rev-vdW-DF2 relaxation of a slab in our DFT code (96 atoms): 72 s on 16 vCPUs (AMD EPYC).", "rev-vdW-DF2 single point on a slab in our DFT code, with a search for lower electronic states, 3 runs (96 to 110 atoms): 88 to 958 s each on 16 vCPUs (AMD EPYC, Intel Xeon).", "r²SCAN+rVV10 single point on a slab in our DFT code, with a search for lower electronic states, 2 runs (96 to 110 atoms): 280 to 373 s each on 16 vCPUs (AMD EPYC).", "optB88-vdW single point on a slab in our DFT code, with a search for lower electronic states, 2 runs (96 to 110 atoms): 127 to 197 s each on 16 vCPUs (Intel Xeon).", "RPBE single point on a slab in our DFT code, with a search for lower electronic states, 2 runs (96 to 110 atoms): 96 to 103 s each on 16 vCPUs (AMD EPYC, Intel Xeon).", "searches for saddles and their ends with a learned potential, and not DFT (110 atoms): 36 s on one shared H100.", "rev-vdW-DF2 force constants of an adsorbate by finite differences in our DFT code, 3 runs (110 atoms): 1,453 to 5,021 s each on 16 vCPUs (Intel Xeon)."]}